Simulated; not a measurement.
{"formula": "RbMoO2(AsO4)", "space_group": "Fddd", "property": "refractive index and optical absorption", "method": {"name": "r²SCAN by independent particles, moved to HSE06's gap, without excitons, local fields, phonons or spin–orbit coupling", "program": "dft", "known_error": "In our tests on 54 crystals with direct gaps over 1.2 eV, it missed the refractive index measured below the gap by 3% on average, while Abbe numbers were about a quarter too high, and absorption near the edge was often only half the measured."}, "notes": ["The onsets share the error of HSE06's gap. In our tests on 35 oxides of early transition metals to which it gave over 4 eV, HSE06's gap was always wider than the measured one, mostly an edge of absorption, by 1.0 eV on average.", "The remaining notes are on the crystal's structure and ground state.", "In a wide-gap oxide of Ti, V, Nb, Ta, Mo or W, the gap in r²SCAN is typically 0 to 15% below the measured edge of absorption, by our tests."], "values": {"refractive_index_at_long_wavelengths": 1.84, "electronic_permittivity": 3.37, "refractive_index_at_589_nm": 1.88, "refractive_index_at_589_nm_by_polarisation": {"along a": 1.83, "along b": 1.85, "along c": 1.95}, "birefringence_at_long_wavelengths": 0.104, "birefringence_at_589_nm": 0.114, "abbe_number": 29, "onset_of_direct_absorption_at_1_per_μm_eV": 4.56, "onset_above_band_gap_eV": 0.36, "onset_of_direct_absorption_at_10_per_μm_eV": 5.12, "direct_absorption_at_589_nm_per_μm": 0, "efficiency_of_an_ideal_solar_cell_0.5_μm_thick_by_direct_absorption_percent": 0.0}, "structure": {"origin_choice": 2, "cell": {"a": 11.111, "b": 12.814, "c": 16.32}, "sites": [["Rb", "16e", 0.3247, 0.125, 0.125], ["Mo", "16f", 0.125, 0.4032, 0.125], ["As", "16g", 0.125, 0.125, 0.4959], ["O", "32h", 0.029, 0.0623, 0.43], ["O", "32h", 0.0525, 0.0345, 0.7005], ["O", "32h", 0.073, 0.3186, 0.1972]], "relaxed_in": "r²SCAN", "starting_structure": "a measured one from the Crystallography Open Database"}, "ground_state": {"method": "r²SCAN", "program": "dft", "energy_above_hull_meV_per_atom": 0, "magnetic_order": "none"}, "notes_on_the_results": {"notes": ["Every transition is moved up by 1.20 eV, which makes the least direct gap 4.20 eV, as in HSE06. That is also its band gap.", "The transition across r²SCAN's least direct gap, at Γ, is forbidden or nearly so: its Kane energy 2|p|²/m is under 0.01 eV. The first transition at that point whose mean Kane energy is 1 eV or more lies 1.44 eV higher.", "Direct absorption that is under 1 per μm, but can still matter in a thick piece, begins at the least direct gap of 4.20 eV.", "Some polarisation reaches 1 per μm at 4.51 eV, and at 4.71 eV all of them do, a spread of 0.20 eV. By axis, it is first reached at 4.51 eV along a, 4.71 eV along b and 4.70 eV along c. In between, the strongest absorption falls back to 1.4 per μm, at 4.71 eV.", "Up to 11 eV, the mean ε₂, smoothed by 0.1 eV, has peaks of 4.5 at 6.4 eV and 3.6 at 9.4 eV."]}, "run_times": {"this_property": ["HSE06 single point with band energies (36 atoms, 16 k-points, bands at 1 k-point): 32 s on 16 vCPUs (AMD EPYC).", "r²SCAN single point with independent-particle optics (36 atoms, 32 k-points, 287 bands, k·p interpolation between the k-points): 3.0 min on 4 vCPUs (AMD EPYC).", "r²SCAN single point with independent-particle optics (36 atoms, 32 k-points, 1 k-point for the optics, 80 empty bands): 57 s on 4 vCPUs (AMD EPYC).", "Together these used 24 vCPU-minutes."]}}